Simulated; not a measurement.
{"formula": "CaCu3Ti4O12", "space_group": "Im-3", "property": "shifts of the vibrations at Γ with pressure", "method": {"name": "harmonic modes at Γ, from force constants by displacements in r²SCAN, in cells with 2% less and more volume, with the shape and atoms relaxed, in the same magnetic order", "program": "The DFT code, with our own scripts for the modes and their slopes", "known_error": "We haven't tested a magnet's slopes against measurement, but in 14 insulators without moments, half of 62 measured slopes, all under 10 cm⁻¹ per GPa, were met within 0.4."}, "notes": ["A Grüneisen parameter is −d ln ν/d ln V, and a slope is that times the frequency over the bulk modulus, both at zero pressure and 0 K.", "In our tests, two codes' Grüneisen parameters differed by up to 0.15 for lines above 170 cm⁻¹, and mostly by up to 0.4 for those from 90 to 150, and none under 90 was compared. For a line near 90 cm⁻¹ that pressure softens fast, they were −5.9 and −4.4.", "Polar modes are taken at their transverse frequencies.", "The remaining notes are on the crystal's structure and ground state.", "r²SCAN can choose the wrong magnetic order, or give one to a crystal that really has none."], "caution": "The crystal's structure or ground state is in some doubt; see the notes after the results.", "values": {"highest_mode_slope_cm-1_per_GPa": 4.7, "highest_mode_gruneisen_parameter": 1.45, "least_gruneisen_parameter_of_modes_from_50_cm-1": 0.31, "modes": [{"frequency_cm-1": 86, "symmetry": "Eu", "allowed_in": "neither Raman nor infrared", "gruneisen_parameter": 13.0, "slope_cm-1_per_GPa": 4.9, "kinetic_energy_and_motion": "Ti 100%"}, {"frequency_cm-1": 104, "symmetry": "Tu", "allowed_in": "infrared", "gruneisen_parameter": 12.6, "slope_cm-1_per_GPa": 5.8, "kinetic_energy_and_motion": "Ti 50%, Cu 19%, O 18%; stretches Ti–O"}, {"frequency_cm-1": 134, "symmetry": "Tu", "allowed_in": "infrared", "gruneisen_parameter": 1.1, "slope_cm-1_per_GPa": 0.7, "kinetic_energy_and_motion": "Cu 63%, Ca 22%"}, {"frequency_cm-1": 139, "symmetry": "Au", "allowed_in": "neither Raman nor infrared", "gruneisen_parameter": 8.6, "slope_cm-1_per_GPa": 5.2, "kinetic_energy_and_motion": "Ti 100%; stretches Ti–O"}, {"frequency_cm-1": 151, "symmetry": "Tu", "allowed_in": "infrared", "gruneisen_parameter": 2.1, "slope_cm-1_per_GPa": 1.4, "kinetic_energy_and_motion": "Cu 61%, Ti 20%"}, {"frequency_cm-1": 188, "symmetry": "Tu", "allowed_in": "infrared", "gruneisen_parameter": 2.53, "slope_cm-1_per_GPa": 2.1, "kinetic_energy_and_motion": "Ca 39%, Cu 35%, Ti 16%"}, {"frequency_cm-1": 249, "symmetry": "Tu", "allowed_in": "infrared", "gruneisen_parameter": 1.45, "slope_cm-1_per_GPa": 1.6, "kinetic_energy_and_motion": "O 68%, Cu 24%"}, {"frequency_cm-1": 289, "symmetry": "Tg", "allowed_in": "Raman", "gruneisen_parameter": 0.31, "slope_cm-1_per_GPa": 0.4, "kinetic_energy_and_motion": "O 100%"}, {"frequency_cm-1": 298, "symmetry": "Eg", "allowed_in": "Raman", "gruneisen_parameter": 0.73, "slope_cm-1_per_GPa": 1.0, "kinetic_energy_and_motion": "O 100%"}, {"frequency_cm-1": 308, "symmetry": "Tu", "allowed_in": "infrared", "gruneisen_parameter": 1.21, "slope_cm-1_per_GPa": 1.6, "kinetic_energy_and_motion": "O 72%, Cu 16%"}, {"frequency_cm-1": 375, "symmetry": "Tu", "allowed_in": "infrared", "gruneisen_parameter": 2.11, "slope_cm-1_per_GPa": 3.5, "kinetic_energy_and_motion": "O 39%, Ti 37%, Cu 22%"}, {"frequency_cm-1": 406, "symmetry": "Tg", "allowed_in": "Raman", "gruneisen_parameter": 2.13, "slope_cm-1_per_GPa": 3.8, "kinetic_energy_and_motion": "O 100%; stretches Cu–O"}, {"frequency_cm-1": 407, "symmetry": "Tu", "allowed_in": "infrared", "gruneisen_parameter": 1.69, "slope_cm-1_per_GPa": 3.0, "kinetic_energy_and_motion": "Ti 57%, O 27%, Cu 16%"}, {"frequency_cm-1": 408, "symmetry": "Au", "allowed_in": "neither Raman nor infrared", "gruneisen_parameter": 3.06, "slope_cm-1_per_GPa": 5.5, "kinetic_energy_and_motion": "O 100%; stretches Ti–O"}, {"frequency_cm-1": 432, "symmetry": "Eu", "allowed_in": "neither Raman nor infrared", "gruneisen_parameter": 3.05, "slope_cm-1_per_GPa": 5.8, "kinetic_energy_and_motion": "O 100%; stretches Ti–O"}, {"frequency_cm-1": 448, "symmetry": "Ag", "allowed_in": "Raman", "gruneisen_parameter": 0.76, "slope_cm-1_per_GPa": 1.5, "kinetic_energy_and_motion": "O 100%"}, {"frequency_cm-1": 461, "symmetry": "Tu", "allowed_in": "infrared", "gruneisen_parameter": 1.93, "slope_cm-1_per_GPa": 3.9, "kinetic_energy_and_motion": "O 70%, Ti 26%; stretches Ti–O and Cu–O"}, {"frequency_cm-1": 492, "symmetry": "Tu", "allowed_in": "infrared", "gruneisen_parameter": 1.05, "slope_cm-1_per_GPa": 2.2, "kinetic_energy_and_motion": "O 54%, Ti 35%"}, {"frequency_cm-1": 507, "symmetry": "Tg", "allowed_in": "Raman", "gruneisen_parameter": 2.45, "slope_cm-1_per_GPa": 5.4, "kinetic_energy_and_motion": "O 100%; stretches Ti–O"}, {"frequency_cm-1": 510, "symmetry": "Ag", "allowed_in": "Raman", "gruneisen_parameter": 1.49, "slope_cm-1_per_GPa": 3.3, "kinetic_energy_and_motion": "O 100%; stretches Cu–O"}, {"frequency_cm-1": 535, "symmetry": "Tu", "allowed_in": "infrared", "gruneisen_parameter": 1.7, "slope_cm-1_per_GPa": 4.0, "kinetic_energy_and_motion": "O 94%; stretches Cu–O and Ti–O"}, {"frequency_cm-1": 569, "symmetry": "Eg", "allowed_in": "Raman", "gruneisen_parameter": 1.31, "slope_cm-1_per_GPa": 3.3, "kinetic_energy_and_motion": "O 100%; stretches Cu–O"}, {"frequency_cm-1": 730, "symmetry": "Tg", "allowed_in": "Raman", "gruneisen_parameter": 1.45, "slope_cm-1_per_GPa": 4.7, "kinetic_energy_and_motion": "O 100%; stretches Ti–O"}], "bulk_modulus_GPa": 228}, "measured": ["The measured highest Raman-active phonon that isn't an LO mode is 761 cm⁻¹, at room temperature, by Raman scattering, on a polycrystal (Valim et al., Physical Review B, 2004).", "A measured frequency includes anharmonicity, which a harmonic one leaves out, and a mode that the measurement doesn't see can lie higher.", "Measured: bulk modulus 212 GPa (powder, energy-dispersive X-ray diffraction to 46 GPa at room temperature)."], "structure": {"cell": {"a": 7.387}, "sites": [["Ca", "2a", 0, 0, 0], ["Cu", "6b", 0, 0.5, 0.5], ["Ti", "8c", 0.25, 0.25, 0.25], ["O", "24g", 0, 0.1777, 0.3032]], "relaxed_in": "r²SCAN", "starting_structure": "a measured one from the Crystallography Open Database"}, "ground_state": {"method": "r²SCAN", "program": "dft", "energy_above_hull_meV_per_atom": 11, "magnetic_order": "antiferromagnetic"}, "notes_on_the_results": {"notes": ["This crystal's measured slopes, matched by symmetry and frequency, are from Valim et al. (arXiv:cond-mat/0312448; a straight line up to 5.32 GPa). A measured slope is often that of a straight line over several GPa, which can differ much from the slope at zero pressure, and from one experiment to another.", "A separate calculation of its harmonic spectrum, by frozen waves, found no imaginary mode at its own wavevectors.", "The remaining notes are on the crystal's structure and ground state.", "Without a U, the gap in r²SCAN of a compound with moments on an open d shell can be several times too narrow."]}, "run_times": {"this_property": ["r²SCAN relaxation in a fixed cell, 3 runs (40 atoms, 5×5×5 k-mesh, spin-polarised): from 25 s (2 steps) to 28 s (3 steps) on 16 vCPUs, summing to 80 s.", "r²SCAN finite-difference Γ-point phonons with their ground state, 3 runs (40 atoms, 54 k-points, spin-polarised): 7.4 to 8.4 min each on 16 vCPUs (AMD EPYC), summing to 24 min.", "Together these used 6.7 vCPU-hours."]}}